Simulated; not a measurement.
{"formula": "K2CuVS4", "space_group": "Fddd", "property": "band gap under pressure", "method": {"name": "r²SCAN+rVV10, from cells of slightly less and more volume with the shape and atoms relaxed, at 0 K", "program": "dft", "known_error": "In our tests of r²SCAN on nine mostly stiff crystals without moments, the gap's dE/d ln V was on average 1.0 eV from the measured one and its dE/dP 7 meV per GPa, though a soft crystal's error per GPa can be many times that."}, "notes": ["The remaining notes are on the crystal's structure and ground state.", "r²SCAN+rVV10 puts Cu's and Ag's filled d levels too high, so such a compound's gap is typically 0.6 to 1.1 eV too narrow, and can close."], "caution": "Some of these results are doubtful; see the notes after them.", "structure": {"origin_choice": 2, "cell": {"a": 5.378, "b": 12.738, "c": 22.366}, "sites": [["K", "16g", 0.125, 0.125, 0.4454], ["Cu", "8a", 0.125, 0.125, 0.125], ["V", "8b", 0.125, 0.125, 0.625], ["S", "32h", 0.1068, 0.2762, 0.9306]], "relaxed_in": "r²SCAN+rVV10", "starting_structure": "a calculated one from the Materials Project"}, "values": {"gap_slope_with_pressure_meV_per_GPa": -1.1, "gap_slope_with_log_volume_eV": 0.03, "least_direct_gap_slope_with_log_volume_eV": -0.1, "hydrostatic_bulk_modulus_GPa": 24.4}, "ground_state": {"method": "r²SCAN+rVV10", "program": "dft", "energy_above_hull_meV_per_atom": 0, "band_gap_eV": 1.43, "magnetic_order": "none"}, "notes_on_the_results": {"notes": ["With 2% less and more volume (steps of 0.02 in ln V), and the shape and atoms relaxed, the pressure changes by +0.52 and −0.46 GPa, which is a bulk modulus of 24.4 GPa. Each 1% of volume changes a by 0.11%, b by 0.46% and c by 0.43%.", "The r²SCAN+rVV10 gap changes by 0 meV when squeezed and by +1 meV when stretched, so dE/d ln V is 0.03 eV and dE/dP is −1.1 meV per GPa.", "The least direct gap changes by +2 meV when squeezed and by −2 meV when stretched, so its dE/d ln V is −0.10 eV and its dE/dP is 3.9 meV per GPa.", "A slope of under 1 eV in the volume is within the method's error, so even its sign is unsure."]}, "run_times": {"this_property": ["r²SCAN+rVV10 relaxation in a fixed cell, 6 runs (16 atoms, 160 k-points): from 14 s (1 step) to 23 s (3 steps) on 16 vCPUs (AMD EPYC), summing to 2.0 min.", "r²SCAN+rVV10 single point with band energies, 3 runs (16 atoms, 30 k-points, bands at 47 k-points): 11 to 15 s each on 16 vCPUs (AMD EPYC), summing to 38 s.", "Together these used 42 vCPU-minutes."]}}